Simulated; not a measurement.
{"material": "amorphous Zn₄₃In₃₃Sn₂₄ oxide", "nominal_atomic_percent": {"In": 13.72, "O": 58.42, "Sn": 9.98, "Zn": 17.88}, "how_its_cells_were_made": "The learned potential PET-MAD-S 1.6 cooled 6 melts of about 101 atoms (starting temperature 3400 to 4000 K) at 75 to 87 K/ps, with its pressure corrected to DFT's, to 45% of their starting temperature, and then to 300 K in a few ps. VASP, in r²SCAN+rVV10 without spin, then relaxed each glass's atoms and volume at 0 K. Springs kept the hot anions from pairing. So fast a quench leaves more disorder than a real glass has, and the composition may really crystallise or unmix.", "cells": 6, "density": {"method": "The volume that VASP's r²SCAN+rVV10 gave after the learned potential's quench.", "known_error": "It was 4% from the measured density (root mean square) in 45 oxide glasses and dense films.", "g_per_cm3": 6.34}, "thermal_conductivity": {"method": "Calculated by the harmonic theory of Allen and Feldman, in r²SCAN+rVV10 without spin, by our plane-wave PAW DFT code. That relaxed each cell's atoms again at its volume, to 0.003 eV/Å, and found its force constants by perturbation theory, at 500 eV and Γ. They were interpolated to 4×4×4 wavevectors, with the long-ranged forces of the Born charges. A mode's diffusivity sums its couplings to the others by the heat flux, and we gave that sum's delta function a Gaussian's standard deviation of 0.94 to 0.99 meV, which is four spacings of the lower half of the modes. The modes have Bose–Einstein statistics, and the structure is frozen at every temperature. Anharmonicity, the long free paths of sound waves, any electrons' heat and a film's interfaces are left out.", "known_error": "It usually reads low, and it failed its check on films. For about 55 bulk oxide glasses at room temperature, it gave a median 0.8 of the measured value, and 0.65 to 1.1 for eight in ten. About a quarter of those were measured as diffusivities, which we multiplied by our own heat capacities. For 19 oxide and nitride films the median was 0.8 too, but that range was 0.5 to 1.6, and it predicted the changes between one laboratory's films no better than assuming none. In–Zn and In–Ga–Zn oxides read 0.45 to 0.75, and no oxide of Hf or Zr could be checked. Other temperatures are nearly unchecked, and the cold values can be much lower still, as Si₃N₄'s was at 100 K.", "numerical_tests": "In tests on three to fourteen oxide cells each, other k-points, a higher cutoff or HSE06 moved the value at 300 K by under 2%. Twice the atoms moved Al₂O₃'s by 2%, and SiO₂'s by −1 ± 8%. VASP's force constants, with our own sum, agreed within 3% in two cells.", "cautions": ["Some of these results are doubtful; see the notes after them."], "at_300_k_w_per_m_k": 0.781, "its_standard_error_over_the_cells": 0.009, "by_cell_at_300_k_w_per_m_k": {"1": 0.765, "2": 0.801, "3": 0.809, "4": 0.76, "5": 0.758, "6": 0.794}, "thermal_diffusivity_at_300_k_mm2_per_s": 0.304, "by_temperature_w_per_m_k": {"100 K": 0.453, "150 K": 0.587, "200 K": 0.677, "250 K": 0.739, "300 K": 0.781, "400 K": 0.832, "500 K": 0.859, "600 K": 0.875}, "notes_on_the_results": {"cautions": ["In cell 2, some interpolated modes away from Γ are imaginary, and are left out."]}}, "minimum_thermal_conductivity": {"method": "Cahill and Pohl's formula, for comparison, with the speeds of sound from Voigt's averages of VASP's r²SCAN+rVV10 elastic constants. For those a learned potential proposed how the ions follow a strain.", "known_error": "For about 75 oxides and nitrides, the value at 300 K was a median 1.0 times the measured one, and 0.7 to 1.6 for eight in ten. Such cells' Young's moduli average about a fifth under the measured ones, so the speeds are probably a tenth low.", "longitudinal_and_transverse_speeds_km_per_s": [4.97, 2.48], "at_300_k_w_per_m_k": 0.91, "at_high_temperature_w_per_m_k": 1.0}, "thermodynamics": {"method": "Our harmonic sums over the same r²SCAN+rVV10 modes of our DFT code, at constant volume.", "known_error": "They weren't checked against measurements. They leave out anharmonicity, expansion, the glass transition and the configurational entropy.", "heat_capacity_j_per_g_k": {"100 K": 0.187, "150 K": 0.268, "200 K": 0.329, "250 K": 0.373, "300 K": 0.405, "400 K": 0.444, "500 K": 0.466, "600 K": 0.479}, "vibrational_entropy_at_300_k_j_per_k_and_mole_of_atoms": 22.5, "zero_point_energy_mev_per_atom": 61.0}, "vibrations": {"method": "Our sums over the same harmonic r²SCAN+rVV10 modes and Allen–Feldman diffusivities of our DFT code, with the cells pooled. A participation ratio is 1 where all atoms share a mode's energy equally.", "known_error": "They weren't checked against measurements. In four cells of various glasses, VASP's wavenumbers agreed within about 5 cm⁻¹ (root mean square). So small a cell describes the lowest band poorly, and overstates a localised mode's participation ratio.", "columns": ["per cent of the modes", "their mean diffusivity in mm²/s", "per cent of the conductivity at 300 K", "their mean participation ratio at Γ", "per cent of the infrared intensity at Γ, by the Born charges of every cell"], "by_wavenumber_per_cm": {"0 to 50": [2.2, 0.762, 6.8, 0.2, 0.3], "50 to 100": [10.1, 0.436, 18.1, 0.29, 1.6], "100 to 150": [12.7, 0.393, 20.1, 0.33, 2.7], "150 to 200": [9.8, 0.372, 14.4, 0.38, 4.3], "200 to 250": [8.8, 0.288, 9.6, 0.38, 5.8], "250 to 300": [7.1, 0.204, 5.2, 0.34, 7.0], "300 to 350": [6.0, 0.175, 3.6, 0.26, 10.6], "350 to 400": [5.9, 0.201, 3.8, 0.23, 15.6], "400 to 450": [6.6, 0.244, 4.8, 0.25, 15.8], "450 to 500": [6.7, 0.244, 4.5, 0.25, 11.5], "500 to 550": [6.5, 0.233, 3.8, 0.25, 8.7], "550 to 600": [5.9, 0.199, 2.7, 0.21, 6.4], "600 to 650": [5.2, 0.151, 1.6, 0.15, 4.3], "650 to 700": [3.9, 0.111, 0.8, 0.1, 3.2], "700 to 750": [1.9, 0.055, 0.2, 0.06, 1.6], "750 to 800": [0.6, 0.013, 0.0, 0.03, 0.5], "800 to 850": [0.1, 0.003, 0.0, 0.02, 0.1]}}, "dielectric_response": {"method": "Perturbation theory in r²SCAN+rVV10 by our DFT code, on a shifted 2×2×2 mesh, with the ions' part from the harmonic modes at Γ. One soft mode can dominate that part in a cell, so these are medians over every cell.", "known_error": "These weren't themselves checked against measurements. In 356 oxide cells both constants were a median 2% above those of a method in VASP, whose static constant erred by about 25% against measured oxides. That one was 1.6 to 1.8 times too high for five of nine films with much La or Zr, and only 0.4 to 0.6 of the four highest measured constants, those of Nb₂O₅, SrTa₂O₆, LaLuO₃ and a bismuth borate.", "electronic_dielectric_constant": 4.4, "static_dielectric_constant": 16.1, "mean_born_charges_e": {"In": 3.24, "O": -2.1, "Sn": 3.94, "Zn": 2.15}}, "run_times": ["r²SCAN+rVV10 relaxation, perturbation theory with a field and Allen–Feldman sums in our DFT code, 6 runs (101 atoms): 612 to 854 s each on 16 vCPUs (AMD EPYC)."]}